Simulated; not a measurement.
{"formula": "Co2O(PO4)", "space_group": "I4_1/amd", "property": "relaxed structure and formation energy", "method": {"name": "r²SCAN+U (U = 2.3 eV on Co)", "program": "dft", "known_error": "On oxides and halides with a U in our tests, it missed measured formation enthalpies by 0.03 eV per atom and volumes by 1% on average."}, "notes": ["A learned potential took the relaxation's first steps, and DFT finished it. No distortion of lower symmetry was looked for, except any that an order of spins or orbitals brings, so the crystal may be unstable against one.", "The hull is built from a list of measured and predicted phases of these elements, in the same method. Most of those were relaxed by a learned potential and then loosely by DFT, which in a few left the potential's cell as it was.", "The energies of the metals with a U, and of O₂, F₂ and Cl₂, each have a shift that is fitted to measured formation enthalpies.", "A label such as O1 counts that element's sites, in the structure's order.", "The formation energy is relative to Co's fitted energy, black P (measured enthalpies start from red P or else from white P, which lies higher) and O₂'s fitted energy.", "A real form can lie above another if it is made at high pressure or temperature. DFT can also misrank two forms, as r²SCAN puts rutile above anatase, and hcp Co above bcc.", "r²SCAN+U can choose the wrong magnetic order, or give one to a crystal that really has none."], "caution": "Some of these results are doubtful; see the notes after them.", "values": {"formation_energy_eV_per_atom": -1.806, "energy_above_hull_meV_per_atom": 43, "band_gap_eV": 0.0, "states_at_fermi_level_per_eV_per_atom": 0.12, "unenhanced_sommerfeld_coefficient_mJ_per_K2_per_mol_of_atoms": 0.27, "density_g_per_cm3": 4.38, "volume_Å3_per_atom": 10.85, "magnetic_order": "antiferromagnetic", "kind_of_order_is_decided_in_this_method": true, "net_moment_μB_per_formula_unit": 0.0, "dimensions_of_bonding": 3, "is_polar": false, "nearest_neighbours_Å": {"P–O": 1.54, "Co–O": 2.02}, "neighbours": {"Co": "6 O (2 at 2.02 and 4 at 2.05 Å) [CoO₆ octahedron, angles 79 to 101°]", "P": "4 O at 1.54 Å", "O1": "4 Co at 2.02 Å", "O2": "1 P at 1.54 Å and 2 Co at 2.05 Å"}, "shortest_distances_of_other_pairs_Å": {"Co–Co": 2.69}, "lowest_mixture_of_other_formulas": [{"formula": "Co3(PO4)2", "space_group": "P2_1/c", "share_of_atoms": 0.812, "formation_energy_eV_per_atom": -2.041, "structure_is_from": "the Materials Project"}, {"formula": "Co3O4", "space_group": "Fd-3m", "share_of_atoms": 0.146, "formation_energy_eV_per_atom": -1.309, "structure_is_from": "the Materials Project"}, {"formula": "O2", "share_of_atoms": 0.042}], "energy_above_that_mixture_meV_per_atom": 43}, "structure": {"origin_choice": 2, "cell": {"a": 5.371, "c": 12.04}, "sites": [["Co", "8c", 0, 0, 0], ["P", "4b", 0, 0.25, 0.375], ["O", "4a", 0, 0.75, 0.125], ["O", "16h", 0, 0.0099, 0.3058]], "relaxed_in": "r²SCAN+U (U = 2.3 eV on Co)", "before_relaxation": {"source": "a calculated one from the Materials Project", "space_group": "I4_1/amd", "origin_choice": 2, "cell": {"a": 5.359, "c": 12.507}, "sites": [["Co", "8c", 0, 0, 0], ["P", "4b", 0, 0.25, 0.375], ["O", "4a", 0, 0.75, 0.125], ["O", "16h", 0, 0.0092, 0.3068]]}}, "notes_on_the_results": {"notes": ["One compound that might be among its lowest competing phases, Co₆(P₃O₁₀)(P₂O₇)₂ (from the Materials Project, space group P2_1/m, with 74 atoms in its primitive cell), went uncalculated, so the energy above the hull may be too low.", "The states at the Fermi level are averaged over about 0.1 eV. Its bands overlap so little that this average may be what gives it most of them, so they and the Sommerfeld coefficient are only rough.", "Another structure of this formula, one from the Materials Project in space group C2/c, lies 23 meV per atom below the crystal. That structure has a formation energy of −1.829 eV per atom and 10.8 Å³ per atom, and is listed with 16 atoms in its primitive cell. On its own mesh of k-points, that structure's gap is 1.3 eV in r²SCAN+U (a full calculation may find another magnetic order, and a gap that differs by about 1 eV).", "The relaxed crystal is itself among the listed phases, one from the Materials Project, and the Materials Project or the COD lists a sample in its space group.", "Occupations of the d shells' natural orbitals, out of 1 for each spin, with U = 2.3 eV on Co: Co, majority 1.00 × 3, 0.99, 0.92 and minority 0.99, 0.85, 0.19, 0.13, 0.05.", "The electrons with a U may settle in several states, and this is the lowest that a search found in this cell.", "It has no gap, as the valence and conduction bands overlap, by at least 0.09 eV.", "The crystal comes out as a metal with its U, which suits insulators: a U favours moments, and an order of charges or orbitals that would open a gap can be missed."]}, "run_times": {"relaxation_and_ground_state": ["r²SCAN+U single point, 10 runs (16 atoms): from 8 s (32 k-points, spin-polarised, light settings) to 41 s (75 k-points, spin-polarised) on 4 vCPUs (AMD EPYC), summing to 2.7 min.", "r²SCAN+U single point, 9 runs (spin-polarised): from 15 s (32 atoms, 72 k-points, light settings) to 95 s (16 atoms, 60 k-points) on 16 vCPUs, summing to 5.6 min.", "r²SCAN+U search for the lowest filling of the orbitals, 4 runs (16 atoms, 16 k-points, spin-polarised, light settings): 7 s to 5.2 min each on 4 vCPUs (AMD EPYC), summing to 9.4 min.", "r²SCAN+U relaxation, 5 runs (16 atoms, spin-polarised): from 49 s (245 k-points, 4 steps) to 3.1 min (147 k-points, 10 steps) on 16 vCPUs, summing to 9.1 min.", "r²SCAN+U single point, with its SCF unconverged (16 atoms, 60 k-points, spin-polarised): 63 s on 4 vCPUs (AMD EPYC).", "r²SCAN+U single point with band energies, 4 runs (16 atoms, 512 k-points, spin-polarised): from 34 s (bands at 20 k-points) to 78 s (bands at 693 k-points) on 16 vCPUs, summing to 3.8 min.", "Together these used 5.8 vCPU-hours."]}}